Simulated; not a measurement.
{"formula": "Ag2FeCrO4", "space_group": "P-3m1", "property": "relaxed structure and formation energy", "method": {"name": "r²SCAN+U (U = 2.5 eV on Fe and 1 eV on Cr)", "program": "dft", "known_error": "On oxides and halides with a U in our tests, it missed measured formation enthalpies by 0.03 eV per atom and volumes by 1% on average. Its competing phases and elements may have used any of our builds. Put on one zero, their energies agreed within 0.13 meV per atom in nine of ten, but about one magnetic run in fifty ended in another state."}, "notes": ["A learned potential took the relaxation's first steps, and DFT finished it. No distortion of lower symmetry was looked for, except any that an order of spins or orbitals brings, so the crystal may be unstable against one.", "The hull is built from a list of measured and predicted phases of these elements, in the same method. Most of those were relaxed by a learned potential and then loosely by DFT, which in a few left the potential's cell as it was.", "The energies of the metals with a U, and of O₂, F₂ and Cl₂, each have a shift that is fitted to measured formation enthalpies.", "A label such as O1 counts that element's sites, in the structure's order.", "The formation energy is relative to fcc Ag, Fe's fitted energy, Cr's fitted energy and O₂'s fitted energy.", "Our list of phases has no other structure of this formula, so none was compared.", "In our tests on oxides, the gap in r²SCAN with a U missed measured ones by 0.5 eV on average, and was about as often too wide as too narrow.", "r²SCAN+U can choose the wrong magnetic order, or give one to a crystal that really has none."], "caution": "Some of these results are doubtful; see the notes after them.", "values": {"formation_energy_eV_per_atom": -1.409, "energy_above_hull_meV_per_atom": 2, "band_gap_eV": 1.47, "gap_is_direct": false, "least_direct_gap_eV": 1.73, "density_g_per_cm3": 6.57, "volume_Å3_per_atom": 12.25, "magnetic_order": "ferrimagnetic", "kind_of_order_is_decided_in_this_method": false, "net_moment_μB_per_formula_unit": 3.0, "dimensions_of_bonding": 3, "is_polar": false, "nearest_neighbours_Å": {"Cr–O": 2.0, "Fe–O": 2.03, "Ag–O": 2.09}, "neighbours": {"Ag": "2 O at 2.09 Å (180° apart) and 6 Ag at 3.02 Å", "Fe": "6 O at 2.03 Å [FeO₆ octahedron, angles 84 to 96°]", "Cr": "6 O at 2.00 Å [CrO₆ octahedron, angles 82 to 98°]", "O1": "3 Fe at 2.03 Å and 1 Ag at 2.09 Å", "O2": "3 Cr at 2.00 Å and 1 Ag at 2.09 Å"}, "shortest_distances_of_other_pairs_Å": {"Fe–Fe": 3.02, "Cr–Cr": 3.02, "Ag–Cr": 3.54, "Ag–Fe": 3.57}, "lowest_mixture_of_other_formulas": [{"formula": "AgCrO2", "space_group": "R-3m", "share_of_atoms": 0.5, "formation_energy_eV_per_atom": -1.653, "structure_is_from": "the Materials Project"}, {"formula": "AgFeO2", "space_group": "R-3m", "share_of_atoms": 0.5, "formation_energy_eV_per_atom": -1.168, "structure_is_from": "the Materials Project"}], "energy_above_that_mixture_meV_per_atom": 2}, "structure": {"cell": {"a": 3.021, "c": 12.394}, "sites": [["Ag", "2d", "1/3", "2/3", 0.2517], ["Fe", "1a", 0, 0, 0], ["Cr", "1b", 0, 0, 0.5], ["O", "2d", "1/3", "2/3", 0.0831], ["O", "2d", "1/3", "2/3", 0.4207]], "relaxed_in": "r²SCAN+U (U = 2.5 eV on Fe and 1 eV on Cr)", "before_relaxation": {"source": "a calculated one from the Open Quantum Materials Database", "space_group": "P-3m1", "cell": {"a": 3.022, "c": 12.476}, "sites": [["Ag", "2d", "1/3", "2/3", 0.2511], ["Fe", "1a", 0, 0, 0], ["Cr", "1b", 0, 0, 0.5], ["O", "2d", "1/3", "2/3", 0.0832], ["O", "2d", "1/3", "2/3", 0.4194]]}}, "notes_on_the_results": {"notes": ["Through its 6 O, Fe shares edges with 6 Fe. Through its 6 O, Cr shares edges with 6 Cr. That count leaves out Ag.", "The magnetic order is undecided, since the lowest states are too close to rank with confidence.", "The gap depends on the order: in r²SCAN+U and on the same k-points, another state, with a net moment of 2.0 μB per formula unit, has a gap that is 0.09 eV wider.", "Occupations of the d shells' natural orbitals, out of 1 for each spin, with U = 1 eV on Cr and 2.5 eV on Fe: Fe, majority 1.00 × 3, 0.99 × 2 and minority 0.28, 0.27, 0.09, 0.08, 0.07; Cr, majority 0.98 × 3, 0.31 × 2 and minority 0.23 × 2, 0.09 × 2, 0.08.", "The band gap runs from the top of the valence bands in the majority spin to the bottom of the conduction bands in the other. Its gap is called direct or indirect in the zone of the magnetic cell, which is 4 times as large as the crystal's primitive cell and folds its bands."]}, "run_times": {"relaxation_and_ground_state": ["The learned potential PET-OMat, first guess at the structure, which DFT may not use (8 atoms): 12 s on 4 vCPUs (Intel Xeon).", "r²SCAN+U single point, 17 runs (spin-polarised): from 6 s (8 atoms, 98 k-points, light settings) to 19 s (16 atoms, 48 k-points, light settings) on 4 vCPUs, summing to 3.8 min.", "r²SCAN+U single point, 6 runs (spin-polarised): from 11 s (32 atoms, 24 k-points, light settings) to 58 s (32 atoms, 144 k-points) on 16 vCPUs, summing to 2.7 min.", "r²SCAN+U relaxation (8 atoms, 128 k-points, spin-polarised, 5 steps): 13 s on 4 vCPUs (Intel Xeon).", "r²SCAN+U relaxation, 6 runs (spin-polarised): from 9 s (8 atoms, 576 k-points, 5 steps) to 52 s (8 atoms, 200 k-points, 6 steps) on 16 vCPUs, summing to 2.3 min.", "r²SCAN+U search for the lowest filling of the orbitals (8 atoms, 36 k-points, spin-polarised, light settings): 11 s on 4 vCPUs (AMD EPYC).", "r²SCAN+U single point (8 atoms, 98 k-points, light settings): 25 s on 4 vCPUs (AMD EPYC).", "r²SCAN+U single point with band energies, 3 runs (32 atoms, 144 k-points, spin-polarised): from 51 s (bands at 9 k-points) to 1.8 min (bands at 83 k-points) on 16 vCPUs, summing to 3.7 min.", "Together these used 2.7 vCPU-hours."]}}